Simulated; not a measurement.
{"material": "amorphous La₅₉Si₄₁ oxide", "nominal_atomic_percent": {"La": 21.81, "O": 63.03, "Si": 15.16}, "how_its_cells_were_made": "The learned potential PET-MAD-S 1.6 cooled 6 melts of about 100 atoms (starting temperature 4000 to 4500 K) at 88 to 98 K/ps, with its pressure corrected to DFT's, to 45% of their starting temperature, and then to 300 K in a few ps. VASP, in r²SCAN+rVV10 without spin, then relaxed each glass's atoms and volume at 0 K. Springs kept the hot anions from pairing. So fast a quench leaves more disorder than a real glass has, and the composition may really crystallise or unmix.", "cell": "Number 6 of 6. One cell's values scatter about the glass's.", "atoms_in_the_cell": {"La": 22, "O": 63, "Si": 15}, "structure": {"method": "A learned potential's quench, last relaxed in r²SCAN+rVV10 by our DFT code.", "cubic_cell_side_angstrom": 11.332, "positions_angstrom": {"La": [[3.95, 4.91, 6.06], [8.94, 10.7, 4.09], [7.63, 6.37, 11.15], [6.18, 3.06, 9.23], [1.19, 6.68, 7.88], [6.55, 9.58, 1.33], [7.71, 10.81, 8.86], [2.28, 2.99, 9.15], [7.39, 7.23, 4.28], [6.88, 2.77, 5.32], [4.35, 0.42, 7.16], [4.76, 8.26, 8.76], [11.3, 10.99, 6.95], [1.32, 6.74, 0.62], [4.62, 6.44, 2.23], [4.29, 1.05, 0.38], [1.72, 10.48, 3.35], [9.14, 3.85, 2.16], [0.26, 1.13, 0.2], [2.19, 3.55, 2.32], [10.21, 9.07, 10.46], [10.08, 5.06, 5.6]], "O": [[0.78, 1.47, 2.75], [11.22, 10.38, 4.73], [0.28, 7.6, 2.99], [9.57, 1.68, 3.69], [5.25, 6.65, 10.78], [7.86, 8.77, 10.71], [0.38, 1.82, 5.39], [2.21, 4.69, 7.52], [2.24, 5.93, 3.06], [2.44, 10.92, 1.03], [6.67, 9.66, 3.87], [2.32, 2.27, 0.27], [2.63, 0.46, 5.06], [7.54, 5.45, 6.23], [9.4, 11.19, 10.74], [3.11, 10.07, 8.41], [7.35, 5.11, 8.98], [2.37, 8.24, 4.38], [0.69, 9.01, 8.49], [4.37, 1.53, 9.37], [5.81, 0.57, 5.08], [5.23, 3.1, 6.89], [0.84, 6.32, 5.36], [3.3, 7.7, 6.76], [7.61, 7.51, 7.95], [11.08, 9.74, 1.57], [5.39, 6.22, 7.59], [2.0, 9.03, 10.67], [2.66, 3.15, 4.81], [0.3, 4.56, 0.99], [10.12, 6.84, 7.36], [2.22, 1.71, 7.19], [3.25, 5.34, 0.6], [8.97, 0.32, 6.27], [4.25, 4.3, 9.76], [4.57, 2.85, 1.88], [6.51, 4.64, 1.3], [0.05, 3.17, 10.11], [4.77, 7.15, 4.61], [9.05, 8.57, 2.95], [5.36, 4.54, 3.73], [9.31, 4.7, 11.18], [0.15, 5.86, 10.03], [8.11, 11.2, 1.75], [11.16, 3.74, 3.68], [2.9, 6.66, 9.71], [4.37, 9.72, 5.22], [7.08, 2.72, 2.97], [1.03, 11.3, 9.62], [10.25, 1.31, 8.19], [9.12, 3.03, 6.3], [8.85, 5.48, 3.8], [8.74, 8.47, 5.73], [5.82, 10.14, 8.02], [6.65, 7.4, 1.93], [7.02, 0.98, 10.93], [4.68, 10.86, 2.74], [10.19, 7.42, 0.83], [9.45, 9.36, 8.12], [3.07, 8.32, 1.57], [9.38, 1.99, 0.74], [7.56, 1.7, 7.87], [4.53, 9.82, 11.17]], "Si": [[5.38, 10.61, 4.18], [3.76, 8.2, 5.31], [5.88, 3.64, 2.43], [2.04, 1.88, 5.58], [3.96, 5.69, 10.48], [10.89, 4.54, 10.82], [11.09, 2.12, 3.89], [6.99, 5.98, 7.66], [9.03, 8.04, 7.24], [1.78, 9.92, 9.27], [10.4, 8.37, 2.15], [9.07, 1.69, 7.19], [3.08, 9.52, 0.5], [1.39, 6.95, 4.0], [8.42, 0.74, 0.43]]}}, "density": {"method": "The volume that VASP's r²SCAN+rVV10 gave after the learned potential's quench.", "known_error": "It was 4% from the measured density (root mean square) in 45 oxide glasses and dense films.", "g_per_cm3": 5.12}, "thermal_conductivity": {"method": "Calculated by the harmonic theory of Allen and Feldman, in r²SCAN+rVV10 without spin, by our plane-wave PAW DFT code. That relaxed the cell's atoms again at its volume, to 0.003 eV/Å, and found its force constants by perturbation theory, at 500 eV and Γ. They were interpolated to 4×4×4 wavevectors, with the long-ranged forces of the Born charges. A mode's diffusivity sums its couplings to the others by the heat flux, and we gave that sum's delta function a Gaussian's standard deviation of 1 meV, which is four spacings of the lower half of the modes. The modes have Bose–Einstein statistics, and the structure is frozen at every temperature. Anharmonicity, the long free paths of sound waves, any electrons' heat and a film's interfaces are left out.", "known_error": "It usually reads low, and it failed its check on films. For about 55 bulk oxide glasses at room temperature, it gave a median 0.8 of the measured value, and 0.65 to 1.1 for eight in ten. About a quarter of those were measured as diffusivities, which we multiplied by our own heat capacities. For 19 oxide and nitride films the median was 0.8 too, but that range was 0.5 to 1.6, and it predicted the changes between one laboratory's films no better than assuming none. In–Zn and In–Ga–Zn oxides read 0.45 to 0.75, and no oxide of Hf or Zr could be checked. Other temperatures are nearly unchecked, and the cold values can be much lower still, as Si₃N₄'s was at 100 K.", "cautions": ["Some of these results are doubtful; see the notes after them."], "at_300_k_w_per_m_k": 0.658, "along_x_y_and_z_at_300_k_w_per_m_k": [0.672, 0.65, 0.651], "by_temperature_w_per_m_k": {"100 K": 0.382, "150 K": 0.494, "200 K": 0.569, "250 K": 0.621, "300 K": 0.658, "400 K": 0.705, "500 K": 0.733, "600 K": 0.751}, "notes_on_the_results": {"cautions": ["In this cell, some interpolated modes away from Γ are imaginary, and are left out."]}}, "dielectric_response": {"method": "Perturbation theory in r²SCAN+rVV10 by our DFT code, on a shifted 2×2×2 mesh, with the ions' part from the harmonic modes at Γ. One soft mode can dominate that part in a cell.", "known_error": "These weren't themselves checked against measurements. In 356 oxide cells both constants were a median 2% above those of a method in VASP, whose static constant erred by about 25% against measured oxides. That one was 1.6 to 1.8 times too high for five of nine films with much La or Zr, and only 0.4 to 0.6 of the four highest measured constants, those of Nb₂O₅, SrTa₂O₆, LaLuO₃ and a bismuth borate.", "electronic_dielectric_constant": 3.52, "static_dielectric_constant": 16.1, "mean_born_charges_e": {"La": 4.05, "O": -2.17, "Si": 3.17}}, "run_times": ["r²SCAN+rVV10 relaxation, perturbation theory with a field and Allen–Feldman sums in our DFT code (100 atoms): 591 s on 16 vCPUs (AMD EPYC)."]}